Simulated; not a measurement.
{"formula": "Nb3Pb", "space_group": "Pm-3n", "property": "relaxed structure and ground state", "method": {"name": "vdW-DF3-opt2", "program": "VASP 6.6.1", "in_general": "The crystal is relaxed with density functional theory in VASP, a plane-wave PAW code, using vdW-DF3-opt2, a nonlocal van der Waals functional, with spin. DFT starts from a learned potential's guess (PET-MAD or PET-OMat) where that lies near the starting structure, and from the starting structure too where the guess goes far. A few collinear magnetic orders are tried wherever a moment survives, and the relaxation keeps the starting symmetry unless such an order lowers it. All this is at 0 K, for perfectly ordered crystals, without zero-point energy, spin–orbit coupling or a Hubbard U. VASP gives the energies, forces and stresses, and our own optimiser moves the atoms and the cell, with the stress corrected for the finite cutoff."}, "structure": {"cell": {"a": 5.333}, "sites": [["Nb", "6c", 0.25, 0, 0.5], ["Pb", "2a", 0, 0, 0]], "relaxed_in": "vdW-DF3-opt2", "starting_structure": "a measured one from the Crystallography Open Database", "before_relaxation": {"space_group": "Pm-3n", "cell": {"a": 5.27}, "sites": [["Nb", "6c", 0.25, 0, 0.5], ["Pb", "2a", 0, 0, 0]]}}, "values": {"volume_Å3_per_atom": 18.96, "density_g_per_cm3": 10.64, "formation_energy_eV_per_atom": 0.108, "band_gap_eV": 0.0, "magnetic_order": "none"}, "measured": ["Measured at an unlisted temperature: a = 5.270 Å (Monatshefte für Chemie 94, 473, 1963; COD 1523834). The relaxed volume is 3.6% larger."], "notes_on_the_results": {"notes": ["Relaxed Nb₃Pb: space group Pm-3n, 8 atoms in the primitive cell, 18.96 Å³ per atom, 10.64 g/cm³", "Neighbours: Nb has 10 Nb (2 at 2.67 and 8 at 3.27 Å) and 4 Pb at 2.98 Å. Pb has 12 Nb at 2.98 Å [icosahedron].", "Formation energy: 0.108 eV per atom, from bcc Nb (space group Im-3m) and fcc Pb (space group Fm-3m).", "Magnetism: no moments. No lower state came from starting with parallel or opposed spins.", "Band gap (vdW-DF3-opt2): none, so it is a metal. The density of states at the Fermi level, averaged over about 0.1 eV, is 1.75 per eV per atom."]}, "run_times": {"this_calculation": ["VASP, vdW-DF3-opt2 single point, 6 runs (8 atoms): from 37 s (256 k-points, light settings) to 2.0 min (256 k-points, spin-polarised, light settings) on 16 vCPUs (AMD EPYC), summing to 7.7 min.", "VASP, vdW-DF3-opt2 single point, 3 runs (16 atoms, 128 k-points, spin-polarised, light settings): 3.1 to 4.3 min each on 32 vCPUs (AMD EPYC), summing to 12 min.", "The learned potential PET-OMat, finite-difference Hessian to precondition DFT's relaxation (8 atoms): 10 s on 4 vCPUs (AMD EPYC).", "VASP, vdW-DF3-opt2 relaxation (8 atoms, 128 k-points, 3 steps): 1.9 min on 16 vCPUs (AMD EPYC).", "VASP, vdW-DF3-opt2 single point with band energies (8 atoms, 500 k-points, bands at 48 k-points): 92 s on 16 vCPUs (AMD EPYC).", "Together these used 9.2 vCPU-hours."]}}